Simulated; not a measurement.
{"formula": "In3AlAs4", "space_group": "P-43m", "property": "shifts of the vibrations at Γ with pressure", "method": {"name": "harmonic modes at Γ, from force constants by displacements in r²SCAN+rVV10, in cells with 2% less and more volume, with the shape and atoms relaxed", "program": "The DFT code, with our own scripts for the modes and their slopes", "known_error": "In our tests on 14 insulators without moments, half of 62 measured slopes, all under 10 cm⁻¹ per GPa, were met within 0.4, and nine in ten within 1.1."}, "notes": ["A Grüneisen parameter is −d ln ν/d ln V, and a slope is that times the frequency over the bulk modulus, both at zero pressure and 0 K.", "In our tests, two codes' Grüneisen parameters differed by up to 0.15 for lines above 170 cm⁻¹, and mostly by up to 0.4 for those from 90 to 150, and none under 90 was compared. For a line near 90 cm⁻¹ that pressure softens fast, they were −5.9 and −4.4.", "Polar modes are taken at their transverse frequencies."], "caution": "The crystal's structure or ground state is in some doubt; see the notes after the results.", "values": {"highest_mode_slope_cm-1_per_GPa": 7.8, "highest_mode_gruneisen_parameter": 1.5, "least_gruneisen_parameter_of_modes_from_50_cm-1": -2.3, "modes": [{"frequency_cm-1": 52, "symmetry": "T1", "allowed_in": "neither Raman nor infrared", "gruneisen_parameter": -2.3, "slope_cm-1_per_GPa": -1.9, "kinetic_energy_and_motion": "In 68%, As 32%"}, {"frequency_cm-1": 72, "symmetry": "T2", "allowed_in": "Raman and infrared", "gruneisen_parameter": -1.5, "slope_cm-1_per_GPa": -1.7, "kinetic_energy_and_motion": "In 47%, As 42%"}, {"frequency_cm-1": 193, "symmetry": "T2", "allowed_in": "Raman and infrared", "gruneisen_parameter": 1.16, "slope_cm-1_per_GPa": 3.5, "kinetic_energy_and_motion": "In 67%, As 29%; stretches In–As"}, {"frequency_cm-1": 203, "symmetry": "E", "allowed_in": "Raman", "gruneisen_parameter": 1.19, "slope_cm-1_per_GPa": 3.8, "kinetic_energy_and_motion": "As 100%; stretches In–As"}, {"frequency_cm-1": 205, "symmetry": "A1", "allowed_in": "Raman", "gruneisen_parameter": 1.32, "slope_cm-1_per_GPa": 4.2, "kinetic_energy_and_motion": "As 100%"}, {"frequency_cm-1": 215, "symmetry": "T2", "allowed_in": "Raman and infrared", "gruneisen_parameter": 1.36, "slope_cm-1_per_GPa": 4.5, "kinetic_energy_and_motion": "As 66%, In 34%; stretches In–As"}, {"frequency_cm-1": 221, "symmetry": "T1", "allowed_in": "neither Raman nor infrared", "gruneisen_parameter": 1.56, "slope_cm-1_per_GPa": 5.4, "kinetic_energy_and_motion": "As 68%, In 32%; stretches In–As"}, {"frequency_cm-1": 333, "symmetry": "T2", "allowed_in": "Raman and infrared", "gruneisen_parameter": 1.5, "slope_cm-1_per_GPa": 7.8, "kinetic_energy_and_motion": "Al 81%, As 18%; stretches Al–As"}], "bulk_modulus_GPa": 64}, "structure": {"cell": {"a": 5.972}, "sites": [["In", "3c", 0, 0.5, 0.5], ["Al", "1a", 0, 0, 0], ["As", "4e", 0.2391, 0.2391, 0.2391]], "relaxed_in": "r²SCAN+rVV10", "starting_structure": "an ordered model of a disordered alloy, made by putting other elements into a structure from the Materials Project or the Crystallography Open Database and relaxing it with the learned potential PET-OMat"}, "ground_state": {"method": "r²SCAN+rVV10", "program": "dft", "energy_above_hull_meV_per_atom": 8, "magnetic_order": "none"}, "notes_on_the_results": {"notes": ["A separate calculation of its harmonic spectrum, by frozen waves, found no imaginary mode at its own wavevectors.", "The remaining notes are on the crystal's structure and ground state.", "At its size, the gap in r²SCAN+rVV10 is typically 20 to 40% too narrow, by our tests, and can be under half the real one."]}, "run_times": {"this_property": ["r²SCAN+rVV10 relaxation in a fixed cell, 2 runs (8 atoms, 256 k-points): 5 s (2 steps) and 6 s (3 steps) on 16 vCPUs (AMD EPYC).", "r²SCAN+rVV10 relaxation in a fixed cell (8 atoms, 256 k-points, 2 steps): 13 s on 4 vCPUs (AMD EPYC).", "r²SCAN+rVV10 finite-difference Γ-point phonons with their ground state, 4 runs (8 atoms): from 48 s (256 k-points) to 95 s (686 k-points) on 16 vCPUs (AMD EPYC), summing to 5.0 min.", "Together these used 84 vCPU-minutes."]}}